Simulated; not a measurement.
{"formula": "BaNi2P4", "space_group": "I4/mmm", "property": "phonon spectrum", "method": {"name": "harmonic phonons by finite displacements in r²SCAN", "program": "Our DFT code for the forces and phonopy 4.13 for the interpolation, with our own scripts for the force constants and sums", "known_error": "In our tests of r²SCAN, 11 of 136 crystals with a measured structure had an imaginary mode, and in 7 crystals whose lowest mode was at 20i to 73i cm⁻¹, VASP's lay within 9 cm⁻¹ of it."}, "notes": ["The electrons are smeared by 0.15 eV, which weakens any anomaly that comes from the Fermi surface.", "The zone's boundary is listed only where a wave doubles the cell.", "The k-points can move a metal's low modes far: in our tests a denser mesh raised one by half in one metal, and made a large imaginary one real in another.", "A negative frequency is an imaginary one.", "Wavevectors q are in the reciprocal axes of the conventional cell."], "caution": "Some of these results are doubtful; see the notes after them.", "values": {"has_imaginary_modes": null, "highest_frequency_cm-1": 455, "optical_frequencies_at_gamma_cm-1": [69, 95, 95, 146, 165, 165, 169, 284, 284, 284, 284, 296, 341, 345, 367, 409, 409, 455], "frequencies_at_zone_boundary_cm-1": {"q = (1/2, 0, 1/2)": [62, 71, 85, 116, 120, 130, 145, 166, 184, 224, 255, 262, 286, 288, 289, 324, 351, 352, 397, 422, 446], "q = (1/2, 1/2, 0)": [64, 76, 80, 96, 118, 125, 165, 182, 195, 229, 251, 252, 284, 296, 305, 305, 340, 360, 410, 433, 434], "q = (0, 0, 1)": [72, 72, 109, 132, 138, 149, 149, 188, 188, 219, 238, 238, 289, 295, 295, 316, 345, 372, 395, 395, 447]}, "dispersion_cm-1": {"(ζ, 0, 0)": {"ζ = 0": [0, 0, 0, 69, 95, 95, 146, 165, 165, 169, 284, 284, 284, 284, 296, 341, 345, 367, 409, 409, 455], "ζ = 1/4*": [45, 46, 51, 77, 99, 119, 140, 167, 169, 175, 279, 282, 285, 286, 296, 335, 350, 360, 407, 414, 453], "ζ = 1/2*": [67, 76, 84, 90, 118, 131, 165, 172, 177, 189, 258, 273, 286, 289, 298, 322, 353, 353, 402, 420, 446], "ζ = 3/4*": [72, 74, 106, 113, 129, 140, 176, 182, 185, 206, 238, 255, 287, 293, 299, 315, 348, 360, 398, 410, 445], "ζ = 1": [72, 72, 109, 132, 138, 149, 149, 188, 188, 219, 238, 238, 289, 295, 295, 316, 345, 372, 395, 395, 447]}, "(ζ, ζ, 0)": {"ζ = 0": [0, 0, 0, 69, 95, 95, 146, 165, 165, 169, 284, 284, 284, 284, 296, 341, 345, 367, 409, 409, 455], "ζ = 1/12*": [-11, 22, 37, 73, 97, 98, 145, 165, 166, 170, 283, 284, 284, 284, 296, 339, 346, 365, 410, 410, 455], "ζ = 1/8": [-13, 32, 49, 83, 102, 105, 143, 166, 169, 172, 283, 284, 285, 286, 296, 339, 340, 363, 409, 411, 455], "ζ = 1/4*": [30, 61, 73, 79, 118, 134, 135, 166, 173, 185, 274, 279, 284, 288, 296, 329, 353, 353, 410, 415, 450], "ζ = 3/8*": [54, 76, 80, 84, 124, 125, 165, 175, 179, 209, 262, 266, 284, 295, 296, 317, 343, 358, 410, 423, 443], "ζ = 1/2": [64, 76, 80, 96, 118, 125, 165, 182, 195, 229, 251, 252, 284, 296, 305, 305, 340, 360, 410, 433, 434]}, "(0, 0, ζ)": {"ζ = 0": [0, 0, 0, 69, 95, 95, 146, 165, 165, 169, 284, 284, 284, 284, 296, 341, 345, 367, 409, 409, 455], "ζ = 1/4*": [46, 46, 80, 81, 95, 95, 138, 167, 167, 175, 276, 276, 288, 288, 292, 337, 342, 370, 406, 406, 455], "ζ = 1/2*": [69, 69, 105, 111, 111, 118, 136, 172, 172, 192, 265, 265, 283, 291, 291, 329, 340, 373, 400, 400, 453], "ζ = 3/4*": [72, 72, 106, 125, 137, 137, 149, 181, 181, 211, 249, 249, 284, 293, 293, 319, 342, 373, 396, 396, 449], "ζ = 1": [72, 72, 109, 132, 138, 149, 149, 188, 188, 219, 238, 238, 289, 295, 295, 316, 345, 372, 395, 395, 447]}}, "density_of_states": {"bin_width_cm-1": 25, "percent_of_modes": [0, 1, 9, 6, 8, 7, 9, 5, 3, 2, 7, 15, 4, 5, 6, 1, 8, 4, 1], "percent_imaginary": "<0.1"}, "mean_frequency_cm-1": null, "zero_point_energy_meV_per_atom": null, "vibrational_entropy_J_per_K_mol_atoms": null, "isochoric_heat_capacity_J_per_K_mol_atoms": null}, "structure": {"cell": {"a": 6.538, "c": 5.744}, "sites": [["Ba", "2a", 0, 0, 0], ["Ni", "4d", 0, 0.5, 0.25], ["P", "8j", 0.257, 0.5, 0]], "relaxed_in": "r²SCAN", "starting_structure": "a calculated one from the Materials Project"}, "ground_state": {"method": "r²SCAN", "program": "our DFT code", "energy_above_hull_meV_per_atom": 0, "magnetic_order": "none"}, "notes_on_the_results": {"notes": ["The force constants are from frozen waves at 4 distinct wavevectors, on a superlattice that is at least 10 Å across. One more wave was calculated, where the interpolation was imaginary.", "It isn't settled whether any mode is imaginary. The lowest calculated mode is 13i cm⁻¹ at q = (1/8, 1/8, 0). That mode's stiffness is within the calculation's noise of zero. It has 38% of its kinetic energy on Ni, 33% on P and 29% on Ba, and moves the atoms mostly perpendicular to c.", "The sums over the modes don't count as values, since they need every mode to be real, which is in doubt. With every imaginary mode taken as a real one of the same size, the sums over the zone give a mean frequency of 237 cm⁻¹, a zero-point energy of 44.0 meV per atom, and at 298 K an entropy of 27.1 and a heat capacity of 22.0 J/(K·mol of atoms). The lowest gap in the spectrum runs from 373 to 395 cm⁻¹.", "The dispersion's lines are in the reciprocal axes of the conventional cell, and run from Γ up to the wave that doubles the primitive cell. A point with * is interpolated, which is least sure for the lowest branches, and can make a real mode imaginary. Here the interpolation may well make the lowest modes too soft."]}, "run_times": {"this_property": ["Our DFT code, r²SCAN single point (7 atoms, 768 k-points): 14 s on 4 vCPUs (AMD EPYC).", "Our DFT code, r²SCAN single point, 23 runs: from 16 s (7 atoms, 768 k-points) to 2.3 min (56 atoms, 96 k-points) on 16 vCPUs, summing to 16 min.", "phonopy, phonon spectrum and thermal properties from given force constants (7 atoms): 2 s on 4 vCPUs (Intel Xeon).", "phonopy, phonon density of states from given force constants (7 atoms): 2 s on 4 vCPUs (Intel Xeon).", "phonopy, phonon dispersion from given force constants (7 atoms): 1 s on 4 vCPUs (Intel Xeon).", "Together these used 4.4 vCPU-hours."]}}